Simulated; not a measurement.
{"formula": "Hf5Al3C", "space_group": "P6_3/mcm", "property": "electric field gradients and quadrupole couplings", "method": {"name": "r²SCAN", "program": "dft", "known_error": "In our tests on 74 crystals, 83 quadrupole couplings of various elements lay typically 10% from the measured ones, and within 25% four times in five, though small ones can be far off."}, "notes": ["The gradients are for atoms at rest. Vzz is the tensor's principal value of largest size. A coupling is the size of eQVzz/h, for the isotope's tabulated quadrupole moment Q (Stone, IAEA, INDC(NDS)-0833, 2021). A site's number counts its element's sites in the structure's order.", "Spin–orbit coupling is left out, which can move the gradients at and beside Hf. In our tests it moved some heavy elements' by next to nothing, and Bi's in Bi₂Se₃ by over half."], "caution": "Some of these results are doubtful; see the notes after them.", "values": {"sites": {"Hf1": {"Vzz_1e21_V_per_m2": -11.3, "asymmetry": 0.0, "isotope": "177Hf", "quadrupole_coupling_size_MHz": 919, "highest_NQR_line_MHz": 197}, "Hf2": {"Vzz_1e21_V_per_m2": -12.4, "asymmetry": 0.04, "isotope": "177Hf", "quadrupole_coupling_size_MHz": 1012, "highest_NQR_line_MHz": 217}, "Al": {"Vzz_1e21_V_per_m2": 2.03, "asymmetry": 0.32, "Vzz_axis": "along c", "isotope": "27Al", "quadrupole_coupling_size_MHz": 7.18, "highest_NQR_line_MHz": 2.11}, "C": {"Vzz_1e21_V_per_m2": -0.59, "asymmetry": 0.0}}}, "structure": {"cell": {"a": 8.124, "c": 5.673}, "sites": [["Hf", "4d", "1/3", "2/3", 0], ["Hf", "6g", 0.2239, 0, 0.25], ["Al", "6g", 0.5964, 0, 0.25], ["C", "2b", 0, 0, 0]], "relaxed_in": "r²SCAN", "starting_structure": "a calculated one from the Materials Project"}, "ground_state": {"method": "r²SCAN", "program": "dft", "energy_above_hull_meV_per_atom": 71, "magnetic_order": "none"}, "notes_on_the_results": {"notes": ["By Löwdin's projections, Al's p orbital along the axis of Vzz holds 0.78 electrons, and the two across it 0.88 each on average. These counts move charge from anions to cations, so they compare only between sites with like neighbours, and to about 0.03 electron. In our tests an imbalance of under 0.2 electron followed the gradient poorly.", "At Hf1, Hf2 and C, a coarser mesh of k-points may change the gradient by up to a quarter, or by 0.04 × 10²¹ V/m² where it is small."]}, "run_times": {"this_property": ["r²SCAN single point with electric field gradients (18 atoms, 704 k-points): 19 s on 16 vCPUs (AMD EPYC).", "r²SCAN single point with electric field gradients (18 atoms, 324 k-points): 37 s on 4 vCPUs (AMD EPYC).", "r²SCAN single point (18 atoms, 324 k-points): 60 s on 4 vCPUs (AMD EPYC).", "Together these used 12 vCPU-minutes."]}}